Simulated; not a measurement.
{"formula": "Mn2Rh5CuB2", "space_group": "P4/mbm", "property": "altermagnetism and spin splitting", "method": {"name": "r²SCAN", "program": "dft", "known_error": "Its classing of a given order agreed with a second analysis for all 137 antiferromagnets in our tests, so it is as sure as the calculated order and structure."}, "notes": ["The remaining notes are on the crystal's structure and ground state.", "r²SCAN can give a metal moments that are too large, or that the real one lacks, and can choose the wrong order."], "values": {"is_altermagnet": false, "largest_spin_moment_within_a_sphere_μB": 4.06, "best_other_order_less_best_altermagnet_meV_per_magnetic_atom": -48}, "structure": {"cell": {"a": 9.254, "c": 2.875}, "sites": [["Mn", "4g", 0.1774, 0.6774, 0], ["Rh", "2c", 0, 0.5, 0.5], ["Rh", "8j", 0.0698, 0.2151, 0.5], ["Cu", "2a", 0, 0, 0], ["B", "4g", 0.3713, 0.8713, 0]], "relaxed_in": "r²SCAN", "starting_structure": "a calculated one from the Alexandria database"}, "ground_state": {"method": "r²SCAN", "program": "dft", "energy_above_hull_meV_per_atom": 0, "magnetic_order": "antiferromagnetic"}, "notes_on_the_results": {"notes": ["In the calculated order, spins are opposed in all of the Mn–Mn pairs at 2.88 Å. The real crystal's pattern can be another.", "It isn't an altermagnet, since a translation takes one spin's atoms to the other's, which makes the two spins' bands the same at every k-point. Of the orders that were searched, the best altermagnet lies 48 meV per Mn higher. That compares the best order of each sort on the structure and k-points of the search's rougher runs, and so leaves out what each gains by relaxing."]}}